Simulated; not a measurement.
{"title": "On amorphous Al₂O₃ with 7.2 F per nm², one Al atom takes 2 NH₃", "sort": "ligand addition", "process": "A model of a step in thermal atomic layer etching. Materials and reagents are varied systematically, so this pair needn't be a known or workable etch.", "surface": "amorphous Al₂O₃ with 7.2 F per nm². The reacting atom is one of the top Al atoms, chosen for its bonds to F. It starts with 2 O and 2 F as neighbours, of which 1 F is terminal.", "notation": "Each energy is that of its equation's right side less the left, so it's negative where energy is released. What isn't in square brackets is a gas.", "series": [{"series": "On fluorides and fluorinated surfaces, a metal atom takes 2 NH₃", "what_changes": "the surface", "here": "amorphous Al₂O₃ with 7.2 F per nm²"}, {"series": "On surfaces of Al₂O₃ that end in a halide, a metal atom takes 2 NH₃", "what_changes": "the face or the site", "here": "amorphous Al₂O₃ with 7.2 F per nm²"}, {"series": "On amorphous Al₂O₃ with 7.2 F per nm², one Al atom takes 2 of a neutral base", "what_changes": "the ligand", "here": "NH₃"}, {"series": "On amorphous Al₂O₃ with 7.2 F per nm², one Al atom takes one NH₃ after another", "what_changes": "their number", "here": 2}], "method": {"slab": "The slab was cut from a glass that the learned potential PET-MAD-S 1.6 quenched from the melt, and that r²SCAN+rVV10 relaxed to zero stress. Its lower part is held, and carries three split water molecules. That potential placed the water, and annealed the slab, and r²SCAN+rVV10 then chose among several forms. The top's F atoms took the places of the hydroxyls from four split water molecules. A search with that potential then led to a lower form of its top, which DFT confirmed and relaxed. For this record DFT relaxed all but the 52 held atoms of the slab's 103 (Al₃₆H₆O₅₃F₈), in a periodic cell of 10.36 by 10.70 Å at 90° (1.11 nm²) that is 30 Å high.", "dft": "Plane-wave PAW DFT in our DFT code, with a cutoff of 570 eV (around which the plane waves fade out), the Γ point alone, Gaussian smearing of 0.02 eV and a dipole correction. Each gas is one molecule in a box, at the same cutoff. Structures were converged on r²SCAN+rVV10's own forces, to 0.03 eV/Å unless a doubt says otherwise, by our optimiser, in which a learned potential only chooses the next point. Each energy is then a single point with a search for lower electronic states, magnetic ones included. The values in HSE06-D3(BJ), rev-vdW-DF2, RPBE and ωB97M-V are such single points on r²SCAN+rVV10's structures, and not those methods' own minima or saddles. RPBE has no dispersion term, so can put a state that dispersion binds, as it does a large adsorbed molecule, far too high.", "search": "Each changed surface was searched with the potential PET-MAD-S 1.6, learned from r²SCAN without spin, with D3(BJ) added, in 144 to 576 relaxations from random starts, short hot dynamics, ligands placed anew and hops of anions. Only forms in which every ligand is whole and bonded to the reacting atom, and no other metal atom has moved by over 1.6 Å, were counted. Those counts include a deeper search, from new starts and with more moves of anions, for the surface with 2 NH₃ on its Al atom and the surface without its Al atom and 3 F. More starts were then made from these states' forms and their relatives' (with other ligands, or more or fewer, on this slab or a like one), and most were first relaxed and ranked with a second learned potential. Such a start led DFT to the given form of [the surface with 1 NH₃ on its Al atom]. This record's counts and times leave out that ranking, and the starts that weren't kept. Molecules' shapes and spins were searched with the learned potential OrbMol-v2. DFT relaxed the lowest one or few of each, and its own lowest is given. A lower form may exist."}, "known_errors": ["This sort of step hasn't been checked against measurements on surfaces.", "A search with twice the effort and another seed led DFT to a form of one of the changed surfaces over 0.1 eV lower in 11 of 46 repeated cases (by up to 1.33 eV). Those repeats were made without any deeper search. On halides, slabs with 1.5 to 2.1 times the atoms changed 12 cases' energies by 0.076 eV on average (2.1% of their mean size), and by at most 0.22. VASP, on the same structures and where it found the same total moments, changed 26 cases' energies by 0.035 eV on average (1.3% of their mean size), and by at most 0.18. A finer k-mesh changed 24 cases' energies by 0.007 eV on average (0.2% of their mean size), and by at most 0.08.", "With two or more ligands on the atom, one search alone can miss a far lower form. ", "Molecules and crystals passed our check of the changes between like cases, against measured or tabulated enthalpies, which include the vibrations that these energies lack. r²SCAN+rVV10's mean errors, with their shares of the enthalpies' mean size, were 0.17 eV (5%) for 19 sublimations of halides, 0.10 eV (9%) for 13 gaseous dimers and adducts, 0.31 eV (33%) for 9 gas reactions that each exchange two to four F for Cl (half of it from InF₃ alone) and 0.33 eV (35%) for 4 reactions that form gaseous acetylacetonates. In the first two groups its values mostly lie above the enthalpies. On r²SCAN+rVV10's structures the four shares were 4, 8, 50 and 52% in HSE06-D3(BJ); 11, 10, 39 and 46% in rev-vdW-DF2; 43, 42, 41 and 53% in RPBE; 4, 5, 35 and 24% in ωB97M-V.", "Energies are electronic ones, extrapolated to no smearing, with no zero-point, thermal or entropy terms and no spin–orbit coupling. They hold for this slab and coverage, and the slab's size wasn't varied for this case.", "These are differences between minima. No barrier was calculated, nor any decomposition of the ligands, and each gas is the one written molecule, though some would condense or form larger ones."], "doubts": ["This is one patch of 1.1 nm² of one glass, whose sites differ from each other and from other patches'."], "values": [{"quantity": "energy to take up the last ligand", "definition": "[the surface with 1 NH₃ on its Al atom] + NH₃ → [the surface with 2 NH₃ on its Al atom]", "eV": {"r²SCAN+rVV10": -0.92, "HSE06-D3(BJ)": -0.85, "rev-vdW-DF2": -0.9, "RPBE": -0.66, "ωB97M-V": -0.86}, "agreement": "The 4 methods with dispersion agree on the sign, and span 0.07 eV, or 8% of r²SCAN+rVV10's value. RPBE, without dispersion, has the same sign as r²SCAN+rVV10."}, {"quantity": "energy for the atom to leave with its ligands", "definition": "[the surface with 2 NH₃ on its Al atom] → [the surface without its Al atom and 3 F] + AlF₃(NH₃)₂", "eV": {"r²SCAN+rVV10": 3.04, "HSE06-D3(BJ)": 2.96, "rev-vdW-DF2": 2.6, "RPBE": 1.34, "ωB97M-V": 2.92}, "agreement": "The 4 methods with dispersion agree on the sign, and span 0.44 eV, or 14% of r²SCAN+rVV10's value. RPBE, without dispersion, has the same sign as r²SCAN+rVV10."}, {"quantity": "energy for the atom to leave as its plain halide", "definition": "[the starting surface] → [the surface without its Al atom and 3 F] + AlF₃", "eV": {"r²SCAN+rVV10": 3.32, "HSE06-D3(BJ)": 3.21, "rev-vdW-DF2": 2.76, "RPBE": 1.75, "ωB97M-V": 3.16}, "agreement": "The 4 methods with dispersion agree on the sign, and span 0.56 eV, or 17% of r²SCAN+rVV10's value. RPBE, without dispersion, has the same sign as r²SCAN+rVV10."}, {"quantity": "energy of the whole removal from this site", "definition": "[the starting surface] + 2 NH₃ → [the surface without its Al atom and 3 F] + AlF₃(NH₃)₂", "eV": {"r²SCAN+rVV10": 0.48, "HSE06-D3(BJ)": 0.5, "rev-vdW-DF2": 0.21, "RPBE": -0.36, "ωB97M-V": 0.44}, "agreement": "The 4 methods with dispersion agree on the sign, and span 0.29 eV, or 60% of r²SCAN+rVV10's value. RPBE, without dispersion, has the opposite sign to r²SCAN+rVV10."}], "notes": ["With 1 NH₃, 1 of the surface's own F has gone to a new site, and that state's energy includes this, on which the methods can differ much.", "In the search for the surface with 2 NH₃ on its Al atom, the learned potential met a form 0.21 eV below its own lowest, in which a ligand was no longer bonded to the reacting atom, and which DFT didn't calculate. That form was passed over, so the state may be metastable.", "With 2 NH₃, 1 of the surface's own F has gone to a new site, and that state's energy includes this, on which the methods can differ much."], "states": {"about": "All of these are r²SCAN+rVV10's, unless a key names another method. An atom's number is its place in the cell, and a bonded neighbour is any atom within about 1.3 times the sum of the covalent radii. A slab's gap and edges are those of the whole thin slab at its k-points, surface states and underside included, so they aren't the material's own. Where a molecule has no bound empty level, its LUMO is a state of its box. The dipole is the whole cell's, and is positive where its positive end is on top. Numbers differ from state to state. Positions are those of the reacting atom, its ligands and their bonded neighbours, or of the atoms around a vacancy, with the vacuum along +z.", "each": [{"state": "the starting surface", "formula": "Al₃₆H₆O₅₃F₈", "bonded_neighbours_Å": {"Al84": "F101 1.64, F100 1.75, O86 1.78, O87 1.80"}, "bonds_that_tie_it_to_the_surface_Å": {"Al84": [1.75, 1.78, 1.8]}, "bader_charges_e": {"Al84": 2.6}, "gap_eV": {"r²SCAN+rVV10": 4.63, "HSE06-D3(BJ)": 5.66}, "band_edges_from_the_vacuum_eV": {"r²SCAN+rVV10": {"highest_filled": -8.27, "lowest_empty": -3.63}, "HSE06-D3(BJ)": {"highest_filled": -9.13, "lowest_empty": -3.47}}, "dipole_e_Å": -1.2, "positions_Å": "Al84 7.92 0.13 15.73; O86 7.71 1.89 15.75; O87 6.61 -0.63 14.77; F100 9.49 0.29 14.96; F101 8.12 -0.68 17.14"}, {"state": "the surface with 1 NH₃ on its Al atom", "formula": "Al₃₆NH₉O₅₃F₈", "other_starts_relaxed_by_dft_lie_higher_by_eV": [0.37, 0.39, 0.4, 0.43], "bonded_neighbours_Å": {"Al84": "F100 1.80, O86 1.83, O87 1.84, O70 1.93, N104 1.97"}, "bonds_that_tie_it_to_the_surface_Å": {"Al84": [1.8, 1.83, 1.84, 1.93]}, "ligands'_bonds_to_metal_atoms_Å": ["NH₃: N104–Al84 1.97"], "rise_from_its_starting_place_Å": -0.54, "bader_charges_e": {"Al84": 2.59, "N104": -1.27, "sum over the ligands": 0.06}, "gap_eV": {"r²SCAN+rVV10": 4.62, "HSE06-D3(BJ)": 5.66}, "dipole_e_Å": -0.77}, {"state": "the surface with 2 NH₃ on its Al atom", "formula": "Al₃₆N₂H₁₂O₅₃F₈", "other_starts_relaxed_by_dft_lie_higher_by_eV": [0.17, 0.17, 0.43, 0.44], "bonded_neighbours_Å": {"Al84": "F101 1.79, O87 1.80, O86 1.82, N104 2.01, N108 2.03"}, "bonds_that_tie_it_to_the_surface_Å": {"Al84": [1.79, 1.8, 1.82]}, "ligands'_bonds_to_metal_atoms_Å": ["NH₃: N104–Al84 2.01", "NH₃: N108–Al84 2.03"], "rise_from_its_starting_place_Å": 0.34, "bader_charges_e": {"Al84": 2.58, "N104": -1.28, "N108": -1.25, "sum over the ligands": 0.09}, "gap_eV": {"r²SCAN+rVV10": 4.59, "HSE06-D3(BJ)": 5.63}, "band_edges_from_the_vacuum_eV": {"r²SCAN+rVV10": {"highest_filled": -6.7, "lowest_empty": -2.11}, "HSE06-D3(BJ)": {"highest_filled": -7.55, "lowest_empty": -1.92}}, "dipole_e_Å": -0.24, "positions_Å": "Al84 7.49 0.10 16.07; O86 7.43 1.89 15.73; O87 6.50 -0.66 14.77; F101 9.25 0.43 16.01; N104 8.06 -1.60 16.99; H105 7.40 -2.36 17.15; H106 8.53 -1.43 17.87; H107 8.77 -2.01 16.38; N108 5.90 0.24 17.34; H109 5.49 1.17 17.25; H110 6.03 0.07 18.33; H111 5.19 -0.42 17.00"}, {"state": "NH₃", "formula": "NH₃", "bader_charges_e": {"N1": -1.05}}, {"state": "the surface without its Al atom and 3 F", "formula": "Al₃₅H₆O₅₃F₅", "other_starts_relaxed_by_dft_lie_higher_by_eV": [0.28, 0.71], "bonded_neighbours_Å": {"O84": "Al82 1.69, Al75 1.70", "Al82": "O74 1.68, O84 1.69, O53 1.78, O85 1.92", "Al72": "O74 1.68, O78 1.76, O70 1.80, O59 1.88", "O85": "Al60 1.76, Al51 1.79, Al82 1.92", "Al63": "O77 1.72, O52 1.79, O66 1.80, O48 1.81", "Al60": "O67 1.76, O85 1.76, O47 1.77, O48 1.79", "Al62": "O80 1.75, O67 1.79, O53 1.79, O69 1.83", "Al51": "O85 1.79, O38 1.80, O64 1.82, O59 1.85"}, "gap_eV": {"r²SCAN+rVV10": 4.07, "HSE06-D3(BJ)": 5.1}, "dipole_e_Å": -1.22, "positions_Å": "Al51 5.98 -0.50 11.75; Al60 8.16 1.92 12.06; Al62 6.11 3.45 13.72; Al63 11.06 1.40 13.57; Al72 7.09 -2.19 13.90; Al82 6.81 0.66 14.44; O84 8.17 1.27 15.23; O85 7.17 0.56 12.56"}, {"state": "AlF₃(NH₃)₂", "formula": "AlN₂H₆F₃", "bonded_neighbours_Å": {"Al1": "F4 1.69, F2 1.69, F3 1.69, N9 2.06, N5 2.07"}, "bader_charges_e": {"Al1": 2.6, "F2": -0.9, "F3": -0.9, "F4": -0.9, "N5": -1.18, "N9": -1.17}, "homo_lumo_gap_eV": {"r²SCAN+rVV10": 7.14, "HSE06-D3(BJ)": 7.84}, "positions_Å": "Al1 8.94 8.30 7.94; F2 8.36 9.24 9.22; F3 10.03 8.97 6.83; F4 8.43 6.70 7.76; N5 10.52 7.68 9.11; H6 11.39 7.74 8.61; H7 10.39 6.71 9.40; H8 10.59 8.25 9.95; N9 7.37 8.93 6.76; H10 6.57 9.18 7.33; H11 7.08 8.20 6.12; H12 7.63 9.75 6.21"}, {"state": "AlF₃", "formula": "AlF₃", "bonded_neighbours_Å": {"Al1": "F4 1.63, F3 1.63, F2 1.63"}, "bader_charges_e": {"Al1": 2.6, "F4": -0.87}}]}, "run_times": ["r²SCAN+rVV10 relaxation in our DFT code, with the learned potential PET-MAD choosing the steps, 17 runs (99 to 111 atoms): 34 to 152 s each on 16 vCPUs (AMD EPYC, AMD EPYC 9755, Intel Xeon, Intel Xeon 6975P-C).", "r²SCAN+rVV10 single point in our DFT code, with a search for lower electronic states, 17 runs (99 to 111 atoms): 38 to 107 s each on 16 vCPUs (AMD EPYC, AMD EPYC 9755, Intel Xeon).", "search for low forms with the learned potential PET-MAD and D3(BJ), 7 runs (99 to 111 atoms): 1,778 to 3,803 s each on 16 vCPUs (AMD EPYC).", "search for low forms with the learned potential PET-MAD and D3(BJ) (103 atoms): 2,153 s on 32 vCPUs (Intel Xeon).", "rev-vdW-DF2 single point in our DFT code, with a search for lower electronic states, 5 runs (99 to 111 atoms): 43 to 75 s each on 16 vCPUs (AMD EPYC, AMD EPYC 9755, Intel Xeon).", "RPBE single point in our DFT code, with a search for lower electronic states, 5 runs (99 to 111 atoms): 21 to 50 s each on 16 vCPUs (AMD EPYC, AMD EPYC 9755).", "HSE06-D3(BJ) single point in our DFT code, with a search for lower electronic states, 2 runs (99 to 103 atoms): 13 to 14 s each on one H200.", "ωB97M-V single point in our DFT code, with a search for lower electronic states, 2 runs (99 to 103 atoms): 22 to 26 s each on one H200.", "HSE06-D3(BJ) single point in our DFT code, with a search for lower electronic states (107 atoms): 13 s on one H100.", "ωB97M-V single point in our DFT code, with a search for lower electronic states (107 atoms): 23 s on one H100.", "HSE06-D3(BJ) single point in our DFT code, with a search for lower electronic states, 2 runs (99 to 111 atoms): 137 to 328 s each on 16 vCPUs (AMD EPYC, Intel Xeon).", "ωB97M-V single point in our DFT code, with a search for lower electronic states, 2 runs (99 to 111 atoms): 531 to 1,130 s each on 16 vCPUs (Intel Xeon).", "search for a molecule's low forms with the learned potential OrbMol-v2, 3 runs (4 to 12 atoms): 17 to 33 s each on 8 vCPUs (AMD EPYC).", "r²SCAN+rVV10 relaxation of a molecule in our DFT code, with the learned potential OrbMol-v2 choosing the steps, 3 runs (4 to 12 atoms): 13 to 33 s each on 16 vCPUs (AMD EPYC).", "r²SCAN+rVV10 single point of a molecule in our DFT code, with a search for lower electronic states, 3 runs (4 to 12 atoms): 29 to 55 s each on 8 vCPUs (AMD EPYC).", "rev-vdW-DF2 single point of a molecule in our DFT code, with a search for lower electronic states, 3 runs (4 to 12 atoms): 18 to 42 s each on 8 vCPUs (AMD EPYC).", "RPBE single point of a molecule in our DFT code, with a search for lower electronic states, 3 runs (4 to 12 atoms): 10 to 26 s each on 8 vCPUs (AMD EPYC).", "HSE06-D3(BJ) single point of a molecule in our DFT code, with a search for lower electronic states, 2 runs (4 atoms): 20 to 23 s each on 8 vCPUs (AMD EPYC).", "ωB97M-V single point of a molecule in our DFT code, with a search for lower electronic states, 2 runs (4 atoms): 63 to 68 s each on 8 vCPUs (AMD EPYC).", "HSE06-D3(BJ) single point of a molecule in our DFT code, with a search for lower electronic states (12 atoms): 14 s on one H100.", "ωB97M-V single point of a molecule in our DFT code, with a search for lower electronic states (12 atoms): 18 s on one H200."]}